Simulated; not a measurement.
{"property": "hyperfine couplings of a paramagnetic defect, as ESR and ENDOR would see them", "host": "crystalline InGaZnO₄, with Ga and Zn ordered in rows", "formula": "InGaZnO4", "defect": "Zn on a site of Ga next to an interstitial H", "symbol": "Zn_Ga–H_i", "charge": 1, "spin_S": "1/2", "method": "Every coupling is calculated by DFT, and not measured, in the plane-wave PAW program VASP 6.6.1 (a patched build), with the tensors as in Szász, Hornos, Marsman and Gali (Phys. Rev. B 88, 075202). Each is under its method's name: the screened hybrid HSE06; DD-PBE0, an unscreened hybrid with a share of 1/ε∞ = 0.247 of exact exchange (with ε∞ from r²SCAN in our DFT code); the meta-GGA r²SCAN; or the GGA PBEsol. With less exact exchange a trapped carrier tends to spread further. The cell has 168 sites, on r²SCAN's lattice from our DFT code, with the Γ point alone, a cutoff of 405 eV and the PAW files Ga_d_GW, H, In_d, O and Zn_GW. The starting structure and the spin came from an earlier search over sites, shapes and spins, in r²SCAN and HSE06 in our DFT code. HSE06 relaxed it at that spin, aiming at forces under 0.05 eV/Å. Each method was then made self-consistent at that one structure and spin, from HSE06's orbitals. The contact term includes VASP's perturbative term for the core's polarisation at O, which VASP finds with a GGA's potential in every method. It leaves out the frozen core's polarisation at Ga, In and Zn. The calculation is scalar-relativistic, with no spin–orbit coupling, and so has no g shift and no orbital term. It has no vibrations either. Nuclear spins, moments and abundances are from EasySpin's table, after Stone (IAEA INDC(NDS)-0658 and 0650). For Zn the quadrupole moment is from Stone's later table (INDC(NDS)-0833).", "lab_check": "For nuclei other than transition-metal guests' own, the method passed its check against 73 measured couplings of 45 centres: HSE06's median error in a coupling's size was 7%, with 65 within 30%. DD-PBE0's was 7%, r²SCAN's 10% and PBEsol's 19%. HSE06's median error in 16 measured quadrupole couplings' sizes was 8%, and 58 of 71 centres had the point group of their source's model. Signs weren't checked, and many of the measured values were read from abstracts or from others' tables. Another 8 measured centres have no finished calculation.", "known_error": "In tests in HSE06 on a few centres, the largest coupling of the atom with the most spin changed by up to 7% in a cell twice as large (5 centres, in SiC, AlN, Si₃N₄ and HfO₂), by up to 3% with a higher cutoff and finer grids (9 centres), and by under 1% when relaxed further (10). In the first two of those tests, weaker couplings changed by up to 11% and 6%. All of those were at the Γ point. For five more centres in smaller cells of InGaZnO₄, In₂O₃ and ZnO, three of them at a mean-value point, the higher cutoff and finer grids changed none by over 4%. In narrower gaps the spin reaches further, and the errors are larger: for Se⁺ in Si, in PBEsol, 512 sites on a mesh changed the nearest Si's coupling by about 20%, and a weaker one by over a factor of two. Each PAW file was tested on a few small radicals or free ions, against all-electron X2C in PySCF in the same functional, with the coupling's operator by our own code. Each isotope below has VASP's error in a for the worst test with s-like spin, and for the worst with pure p or d spin, whose a comes from polarisation alone, where there was such a test. Those errors are percentages of the all-electron HSE06 value, and a positive one lies on the side away from zero. With p or d spin, much of r²SCAN's and PBEsol's difference from HSE06 in a is this error in the core's treatment, so b and the atoms' spins compare the functionals more fairly. The field gradients weren't tested in that way. Quadrupole couplings of B, Zn, Ga, Ge and In may be somewhat off. Searching 61 defects again, with three times the random moves, found a lower state at 7 of their 183 stable charges (4%).", "definitions": "Couplings are for H = S·A·I, with the state's whole spin S, and include the sign of the isotope's magnetic moment. The isotropic part a is the contact term. The axial part b is half of the dipolar principal value of largest size, so an axial tensor has a + 2b along its axis and a − b across it. At g = 2, 28.0 MHz splits a line by 1 mT. Vzz is the electric field gradient's principal value of largest size, and η is |Vxx − Vyy|/|Vzz|. In the methods other than HSE06, b and Vzz are from the principal values whose axes lie nearest to HSE06's. An atom's spin is the net spin, in electrons, of all the space that is nearer to it than to any other atom, so a vacancy's is shared among its neighbours. The parts by angular momentum are those within its PAW sphere, which misses much of a diffuse orbital and can take in some of a neighbour's. Places are in Å from the defect's middle. They and the axes are in the Cartesian frame of the primitive cell below. A small v is a vacancy.", "structure_in_HSE06": {"in_words": "One H lies between the sites, with 1 O at 0.97 Å. One Zn lies on a 5-fold site of Ga, with 5 O at 1.93 to 2.17 Å and 1 H at 2.23 Å. Those two atoms are 2.23 Å apart.", "atoms_as_element_x_y_z_spin": ["H 0.84 0.56 0.48 0.00", "Zn -0.84 -0.56 -0.48 0.00", "O 0.87 0.54 -0.49 0.00", "O -0.78 -2.47 -0.78 0.00", "O -0.81 -0.42 1.54 0.03", "O -2.53 0.62 -0.66 0.74", "O 0.87 2.40 1.59 0.00", "O -0.76 -0.36 -2.64 0.02", "Zn 0.86 2.56 -0.42 0.00", "O 2.49 -0.40 1.60 0.00", "Zn 2.60 -0.50 -0.41 0.00", "In 0.85 0.52 2.78 0.00"]}, "spin_on_all_atoms_by_element": {"HSE06": {"Ga": -0.01, "H": 0.0, "In": -0.01, "O": 1.0, "Zn": 0.02}, "DD-PBE0": {"Ga": -0.01, "H": 0.0, "In": -0.01, "O": 1.0, "Zn": 0.02}, "r²SCAN": {"Ga": -0.01, "H": 0.0, "In": -0.01, "O": 0.93, "Zn": 0.09}, "PBEsol": {"Ga": -0.01, "H": 0.0, "In": 0.0, "O": 0.89, "Zn": 0.12}}, "isotopes": {"⁶⁷Zn": {"I": "5/2", "γ/2π_MHz/T": 2.669, "Q_barn": 0.122, "natural_abundance_percent": 4.1, "tests_on_radicals": {"with s-like spin": {"all_electron_a_in_HSE06_MHz": 577, "VASP's_error_percent": {"HSE06": -2, "r²SCAN": -1, "PBEsol": 0}}, "VASP's_error_in_b_in_HSE06_percent": 3}}, "¹H": {"I": "1/2", "γ/2π_MHz/T": 42.577, "natural_abundance_percent": 99.9885, "tests_on_radicals": {"with s-like spin": {"all_electron_a_in_HSE06_MHz": 1440, "VASP's_error_percent": {"HSE06": 0, "r²SCAN": 1, "PBEsol": 0}}}}, "¹⁷O": {"I": "5/2", "γ/2π_MHz/T": -5.774, "Q_barn": -0.0256, "natural_abundance_percent": 0.038, "tests_on_radicals": {"with s-like spin": {"all_electron_a_in_HSE06_MHz": -275, "VASP's_error_percent": {"HSE06": 3, "r²SCAN": 15, "PBEsol": 6}}, "with pure p spin": {"all_electron_a_in_HSE06_MHz": -58.8, "VASP's_error_percent": {"HSE06": 5, "r²SCAN": 69, "PBEsol": 19}}, "VASP's_error_in_b_in_HSE06_percent": 2}}, "⁶⁹Ga": {"I": "3/2", "γ/2π_MHz/T": 10.248, "Q_barn": 0.171, "natural_abundance_percent": 60.108, "tests_on_radicals": {"with s-like spin": {"all_electron_a_in_HSE06_MHz": 1783, "VASP's_error_percent": {"HSE06": -1, "r²SCAN": -3, "PBEsol": 0}}, "with pure p spin": {"all_electron_a_in_HSE06_MHz": -310, "VASP's_error_percent": {"HSE06": 22, "r²SCAN": 31, "PBEsol": 5}}, "VASP's_error_in_b_in_HSE06_percent": -2}}, "¹¹⁵In": {"I": "9/2", "γ/2π_MHz/T": 9.386, "Q_barn": 0.77, "natural_abundance_percent": 95.71, "tests_on_radicals": {"with s-like spin": {"all_electron_a_in_HSE06_MHz": 3007, "VASP's_error_percent": {"HSE06": -3, "r²SCAN": 0, "PBEsol": 1}}, "with pure p spin": {"all_electron_a_in_HSE06_MHz": -489, "VASP's_error_percent": {"HSE06": -3, "r²SCAN": 2, "PBEsol": -2}}, "VASP's_error_in_b_in_HSE06_percent": 0}}}, "about_the_shells": "No symmetry was imposed on the runs. The approximate point group has those of the crystal's operations that keep the nearby atoms within 0.07 Å (0.2 Å in a flexible network, if its bonds match), and the main spins and their couplings within 15%, in HSE06 or on a mesh if one was run. Spins and tensors are averaged over it, since the supercell and its k-point often have less symmetry than the defect. Where they split like nuclei by more than that, the group found is too low. A shell is the nuclei of one element that lie about as far from the defect's middle and whose principal values match within about 5% of the largest, by symmetry or by chance. Its values are their mean, and its place, neighbours and axis are those of one of them. Only the defect's own atoms, those with the most spin and the most strongly coupled are given, and none that lies nearly as close to the defect's image in the next cell. The values are for one frozen structure, whose spin can be gathered on fewer atoms than ESR finds. A real centre that hops or tunnels between like distortions shows their average, and one on another of the host's sites may differ.", "approximate_point_group": "C1", "shells": [{"nucleus": "⁶⁷Zn", "count": 1, "role": "the defect's own", "place_Å": "-0.84 -0.56 -0.48", "from_the_nearest_atom_with_the_most_spin_Å": 2.06, "neighbours": "5 O at 1.93 to 2.17 Å", "spin_on_each_atom": {"HSE06": -0.002, "DD-PBE0": -0.002, "r²SCAN": 0.005, "PBEsol": 0.007}, "spin_in_its_sphere_in_HSE06": {"s": -0.003, "p": -0.005, "d": 0.006}, "isotropic_a_MHz": {"HSE06": -13.2, "DD-PBE0": -13.1, "r²SCAN": -12.6, "PBEsol": -9.25}, "axial_b_MHz": {"HSE06": -0.67, "DD-PBE0": -0.67, "r²SCAN": -1.09, "PBEsol": -1.03}, "principal_values_in_HSE06_MHz": [-14.6, -13.0, -12.1], "axis_of_b_in_HSE06": "0.46 0.88 0.10", "quadrupole_coupling_eQVzz/h_MHz": {"HSE06": 15.2, "DD-PBE0": 15.3, "r²SCAN": 12.7, "PBEsol": 11.8}, "η_in_HSE06": 0.56}, {"nucleus": "¹H", "count": 1, "role": "the defect's own", "place_Å": "0.84 0.56 0.48", "from_the_nearest_atom_with_the_most_spin_Å": 3.55, "neighbours": "1 O at 0.97 Å", "spin_on_each_atom": {"HSE06": 0.0, "DD-PBE0": 0.0, "r²SCAN": 0.0, "PBEsol": 0.0}, "isotropic_a_MHz": {"HSE06": -0.02, "DD-PBE0": -0.01, "r²SCAN": -0.12, "PBEsol": -0.13}, "axial_b_MHz": {"HSE06": 1.32, "DD-PBE0": 1.33, "r²SCAN": 0.91, "PBEsol": 0.71}, "principal_values_in_HSE06_MHz": [2.62, -1.56, -1.12], "axis_of_b_in_HSE06": "0.97 0.02 0.25"}, {"nucleus": "¹⁷O", "count": 1, "role": "the one with the most spin in HSE06", "place_Å": "-2.53 0.62 -0.66", "neighbours": "1 Ga at 1.94 Å and 2 Zn at 2.05 to 2.06 Å", "spin_on_each_atom": {"HSE06": 0.742, "DD-PBE0": 0.746, "r²SCAN": 0.469, "PBEsol": 0.348}, "spin_in_its_sphere_in_HSE06": {"s": 0.012, "p": 0.614}, "isotropic_a_MHz": {"HSE06": -51.8, "DD-PBE0": -50.9, "r²SCAN": -61.2, "PBEsol": -17.2}, "core's_part_of_a_in_HSE06_MHz": 98.7, "axial_b_MHz": {"HSE06": -114, "DD-PBE0": -115, "r²SCAN": -72.9, "PBEsol": -52.0}, "principal_values_in_HSE06_MHz": [-280, 62.7, 62.2], "axis_of_b_in_HSE06": "-0.06 -0.12 0.99", "quadrupole_coupling_eQVzz/h_MHz": {"HSE06": -11.4, "DD-PBE0": -11.5, "r²SCAN": -5.35, "PBEsol": -2.76}, "η_in_HSE06": 0.26}, {"nucleus": "⁶⁹Ga", "count": 1, "place_Å": "-2.47 2.54 -0.47", "from_the_nearest_atom_with_the_most_spin_Å": 1.94, "neighbours": "5 O at 1.85 to 2.14 Å", "spin_on_each_atom": {"HSE06": -0.01, "DD-PBE0": -0.01, "r²SCAN": -0.007, "PBEsol": -0.004}, "spin_in_its_sphere_in_HSE06": {"s": -0.004, "p": -0.009, "d": -0.001}, "isotropic_a_MHz": {"HSE06": -67.7, "DD-PBE0": -67.1, "r²SCAN": -53.4, "PBEsol": -40.3}, "axial_b_MHz": {"HSE06": 0.99, "DD-PBE0": 0.98, "r²SCAN": 0.58, "PBEsol": 0.15}, "principal_values_in_HSE06_MHz": [-69.6, -67.7, -65.7], "quadrupole_coupling_eQVzz/h_MHz": {"HSE06": 18.0, "DD-PBE0": 18.1, "r²SCAN": 12.8, "PBEsol": 11.1}, "η_in_HSE06": 0.77}, {"nucleus": "¹⁷O", "count": 1, "place_Å": "-2.43 2.37 -2.60", "from_the_nearest_atom_with_the_most_spin_Å": 2.62, "neighbours": "2 Ga at 1.90 to 2.14 Å and 2 Zn at 1.98 to 2.02 Å", "spin_on_each_atom": {"HSE06": 0.074, "DD-PBE0": 0.074, "r²SCAN": 0.064, "PBEsol": 0.053}, "spin_in_its_sphere_in_HSE06": {"s": 0.002, "p": 0.068}, "isotropic_a_MHz": {"HSE06": -12.3, "DD-PBE0": -12.3, "r²SCAN": -9.25, "PBEsol": -3.36}, "core's_part_of_a_in_HSE06_MHz": 11.1, "axial_b_MHz": {"HSE06": -13.3, "DD-PBE0": -13.2, "r²SCAN": -11.2, "PBEsol": -8.8}, "principal_values_in_HSE06_MHz": [-38.8, 1.02, 0.94], "axis_of_b_in_HSE06": "-0.05 0.84 -0.54", "quadrupole_coupling_eQVzz/h_MHz": {"HSE06": -2.52, "DD-PBE0": -2.53, "r²SCAN": -2.22, "PBEsol": -2.07}, "η_in_HSE06": 0.86}, {"nucleus": "⁶⁷Zn", "count": 1, "place_Å": "-2.48 0.47 -3.13", "from_the_nearest_atom_with_the_most_spin_Å": 2.48, "neighbours": "4 O at 1.93 to 1.99 Å", "spin_on_each_atom": {"HSE06": 0.013, "DD-PBE0": 0.013, "r²SCAN": 0.03, "PBEsol": 0.032}, "spin_in_its_sphere_in_HSE06": {"s": -0.006, "p": -0.007, "d": 0.026}, "isotropic_a_MHz": {"HSE06": -22.4, "DD-PBE0": -22.2, "r²SCAN": -21.5, "PBEsol": -12.8}, "axial_b_MHz": {"HSE06": 2.73, "DD-PBE0": 2.73, "r²SCAN": 4.41, "PBEsol": 4.19}, "principal_values_in_HSE06_MHz": [-25.9, -24.2, -16.9], "axis_of_b_in_HSE06": "-0.04 -0.08 1.00", "quadrupole_coupling_eQVzz/h_MHz": {"HSE06": -5.95, "DD-PBE0": -5.96, "r²SCAN": -5.5, "PBEsol": -5.17}, "η_in_HSE06": 0.66}, {"nucleus": "¹¹⁵In", "count": 1, "place_Å": "-4.13 -2.36 2.55", "from_the_nearest_atom_with_the_most_spin_Å": 4.66, "neighbours": "6 O at 2.15 to 2.24 Å", "spin_on_each_atom": {"HSE06": -0.001, "DD-PBE0": -0.001, "r²SCAN": -0.001, "PBEsol": 0.0}, "spin_in_its_sphere_in_HSE06": {"s": -0.001, "d": 0.001}, "isotropic_a_MHz": {"HSE06": -23.8, "DD-PBE0": -22.9, "r²SCAN": -38.7, "PBEsol": -31.1}, "axial_b_MHz": {"HSE06": 0.48, "DD-PBE0": 0.48, "r²SCAN": 0.53, "PBEsol": 0.56}, "principal_values_in_HSE06_MHz": [-24.3, -24.2, -22.8], "axis_of_b_in_HSE06": "0.37 0.80 -0.47", "quadrupole_coupling_eQVzz/h_MHz": {"HSE06": 187, "DD-PBE0": 187, "r²SCAN": 177, "PBEsol": 181}, "η_in_HSE06": 0.56}, {"nucleus": "¹⁷O", "count": 1, "place_Å": "-4.08 -0.43 1.53", "from_the_nearest_atom_with_the_most_spin_Å": 2.88, "neighbours": "1 Zn at 1.97 Å and 3 In at 2.17 to 2.19 Å", "spin_on_each_atom": {"HSE06": 0.049, "DD-PBE0": 0.048, "r²SCAN": 0.07, "PBEsol": 0.068}, "spin_in_its_sphere_in_HSE06": {"s": 0.001, "p": 0.046}, "isotropic_a_MHz": {"HSE06": -5.32, "DD-PBE0": -5.28, "r²SCAN": -10.2, "PBEsol": -4.55}, "core's_part_of_a_in_HSE06_MHz": 7.59, "axial_b_MHz": {"HSE06": -8.9, "DD-PBE0": -8.8, "r²SCAN": -12.1, "PBEsol": -11.1}, "principal_values_in_HSE06_MHz": [-23.1, 3.64, 3.52], "axis_of_b_in_HSE06": "-0.42 -0.27 0.87", "quadrupole_coupling_eQVzz/h_MHz": {"HSE06": -0.78, "DD-PBE0": -0.77, "r²SCAN": -1.19, "PBEsol": -1.24}, "η_in_HSE06": 0.41}], "agreement_between_methods": {"about": "Each is against HSE06. The overlap is 1 − Σ|s − s′|/Σ(|s| + |s′|) over all atoms, and is 1 where their spins are the same. The counts and the mean are over the shells above that have a principal value of 5 MHz or more in HSE06, and the mean is of the changes' sizes, in the principal value whose axis lies nearest to that of HSE06's largest. DD-PBE0 has nearly HSE06's share of exact exchange in this host, so their agreement is little test.", "DD-PBE0": {"overlap_of_the_atoms'_spins": 1.0, "shells_with_the_same_sign_of_a": "7 of 7", "same_strongest_shell": true, "mean_change_in_the_largest_principal_value_percent": 1}, "r²SCAN": {"overlap_of_the_atoms'_spins": 0.72, "shells_with_the_same_sign_of_a": "7 of 7", "same_strongest_shell": true, "mean_change_in_the_largest_principal_value_percent": 26}, "PBEsol": {"overlap_of_the_atoms'_spins": 0.58, "shells_with_the_same_sign_of_a": "7 of 7", "same_strongest_shell": true, "mean_change_in_the_largest_principal_value_percent": 35}}, "host_crystal": {"space_group": "P2/m", "primitive_cell_Å": ["6.6346 0.0248 0.0275", "-1.6479 2.8543 0.0000", "1.6985 0.9806 8.6074"], "supercell_matrix": [[-2, -3, 1], [0, 3, -1], [-1, -3, -1]], "nearest_image_Å": 13.2}, "run_times": ["a rough start in PBEsol or PBEsol+U, an HSE06 relaxation, and the couplings in HSE06 and then in the three other methods, in VASP (169 atoms): 10,567 s on 32 vCPUs (AMD EPYC)."]}